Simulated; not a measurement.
{"formula": "Sc4MgZn5", "space_group": "P4/mmm", "property": "Bader charges", "method": {"name": "r²SCAN, with Bader's analysis of the density", "program": "our DFT code", "known_error": "In our tests on over 100 crystals, our DFT code's and VASP's mean charges of an element differed by 0.01 e in the median, and by about 0.3 e at most, in perchlorates, where our DFT code's match a calculation with all the electrons."}, "notes": ["Sites are numbered by element in the order of the structure's list, and are given only where an element's atoms differ by 0.05 e or more.", "A Bader charge is not an oxidation state: in a salt it's usually smaller, and in an alloy it also counts how the atoms share the space.", "Our own script averages the atoms' charges, and gives any maximum of the density on a bond between two like atoms of a non-metal or metalloid to those atoms.", "Electrons between the atoms, as in an electride, count as an atom's unless the density has a maximum there."], "structure": {"cell": {"a": 3.317, "c": 16.591}, "sites": [["Sc", "2g", 0, 0, 0.199], ["Sc", "2g", 0, 0, 0.3993], ["Mg", "1a", 0, 0, 0], ["Zn", "1d", 0.5, 0.5, 0.5], ["Zn", "2h", 0.5, 0.5, 0.0992], ["Zn", "2h", 0.5, 0.5, 0.3002]], "relaxed_in": "r²SCAN", "starting_structure": "a calculated one from the Alexandria database"}, "values": {"mean_charges_e": {"Sc": 1.44, "Mg": 1.53, "Zn": -1.46}, "charges_of_unlike_sites_e": {"Zn1": -1.45, "Zn2": -1.51, "Zn3": -1.4}, "mean_basin_volumes_Å3": {"Sc": 12.3, "Mg": 6.6, "Zn": 25.4}}, "ground_state": {"method": "r²SCAN", "program": "our DFT code", "energy_above_hull_meV_per_atom": 31, "magnetic_order": "none"}, "run_times": {"this_property": ["Our DFT code, r²SCAN single point with Bader charges (10 atoms, 484 k-points): 25 s on 4 vCPUs (AMD EPYC)."]}}